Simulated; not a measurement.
{"formula": "ScPdGe", "space_group": "P-6m2", "property": "electric field gradients and quadrupole couplings", "method": {"name": "r²SCAN", "program": "our DFT code", "known_error": "In our tests on 74 crystals, 83 quadrupole couplings of various elements lay typically 10% from the measured ones, and within 25% four times in five, though small ones can be far off."}, "notes": ["The gradients are for atoms at rest. Vzz is the tensor's principal value of largest size. A coupling is the size of eQVzz/h, for the isotope's tabulated quadrupole moment Q (Stone, IAEA, INDC(NDS)-0833, 2021).", "The gradient at Pd is what is left of large parts that cancel. In our repeats of gradients over 0.3 × 10²¹ V/m² that passed our other checks, our DFT code's and VASP's sizes differed by over a quarter at 3 of 36 sites of Pd and 12 of 55 of Pt."], "caution": "Some of these results are doubtful; see the notes after them.", "values": {"sites": {"Sc": {"Vzz_1e21_V_per_m2": -0.16, "asymmetry": 0.0, "Vzz_axis": "along c (towards a neighbouring Sc)", "isotope": "45Sc", "quadrupole_coupling_size_MHz": 0.831, "highest_NQR_line_MHz": 0.178}, "Pd": {"Vzz_1e21_V_per_m2": 11.7, "asymmetry": 0.0, "isotope": "105Pd", "quadrupole_coupling_size_MHz": 186, "highest_NQR_line_MHz": 55.8}, "Ge": {"Vzz_1e21_V_per_m2": 13.0, "asymmetry": 0.0, "isotope": "73Ge", "quadrupole_coupling_size_MHz": 61.6, "highest_NQR_line_MHz": 10.3}}}, "structure": {"cell": {"a": 4.315, "c": 3.213}, "sites": [["Sc", "1a", 0, 0, 0], ["Pd", "1d", "1/3", "2/3", 0.5], ["Ge", "1f", "2/3", "1/3", 0.5]], "relaxed_in": "r²SCAN", "starting_structure": "a calculated one from the Alexandria database"}, "ground_state": {"method": "r²SCAN", "program": "our DFT code", "energy_above_hull_meV_per_atom": 48, "magnetic_order": "none"}, "notes_on_the_results": {"notes": ["At Sc, a coarser mesh of k-points changes the gradient by 9%.", "At Pd and Ge, a coarser mesh of k-points may change the gradient by up to a quarter, or by 0.04 × 10²¹ V/m² where it is small.", "The remaining notes are on the crystal's structure and ground state.", "The crystal lies 48 meV per atom above another structure of this formula, one from the Materials Project in space group P-62m."]}, "run_times": {"this_property": ["Our DFT code, r²SCAN single point with electric field gradients (3 atoms, 23,660 k-points): 14 s on 16 vCPUs (Intel Xeon).", "Our DFT code, r²SCAN single point with electric field gradients (3 atoms, 9,025 k-points): 49 s on 4 vCPUs (Intel Xeon).", "Together these used 7.0 vCPU-minutes."]}}